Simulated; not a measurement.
{"formula": "HgCdTe2", "space_group": "P3m1", "property": "lattice thermal conductivity", "of": {"temperature_K": 600}, "method": {"name": "the phonons' Boltzmann equation with three-phonon, four-phonon and isotope scattering, and wave-like tunnelling between branches, on forces from r²SCAN+rVV10", "program": "The DFT code, phono3py 4.13 and FourPhonon 1.3, with our own scripts for the force constants", "known_error": "In our tests near 300 K, some in PBEsol, crystals that were too anharmonic for this method or had imaginary modes came out at 0.3 to 4 times the measured value."}, "notes": ["Hg and Cd are ordered here on sites with like surroundings, over which a real sample may mix them at random. The conductivity is the ordered model's. Scattering by disorder is left out, so the disordered alloy's may be several times lower, above all where it mixes unlike masses.", "Wavevectors q are in the reciprocal axes of the conventional cell.", "The values leave out spin–orbit coupling.", "The remaining notes are on the crystal's structure and ground state.", "With spin–orbit coupling a gap in r²SCAN+rVV10 is usually too narrow, so it needn't be nearer the real one than the gap without."], "caution": "Some of these results are doubtful; see the notes after them.", "values": {"conductivity_W_per_m_K": null}, "structure": {"cell": {"a": 4.606, "c": 7.556}, "sites": [["Hg", "1a", 0, 0, 0], ["Cd", "1b", "1/3", "2/3", 0.4985], ["Te", "1a", 0, 0, 0.3747], ["Te", "1b", "1/3", "2/3", 0.8731]], "relaxed_in": "r²SCAN+rVV10", "starting_structure": "a calculated one from the Open Quantum Materials Database"}, "ground_state": {"method": "r²SCAN+rVV10", "program": "dft", "energy_above_hull_meV_per_atom": 9, "magnetic_order": "none"}, "notes_on_the_results": {"notes": ["The conductivity isn't settled, since in displacements as large as thermal motion's at 600 K the cubic forces are 37.1% of the harmonic ones, and we trust force constants of the lattice at rest only up to 30%. The fitted force constants give no imaginary phonon.", "Its phonons' widths are on average 17.2% of their frequencies, counting none as over 100%, where we trust this perturbation theory only up to 8%. Without four-phonon scattering, whose calculated rates are unsure once they are so high, the mean width would be 6.7%. The solution itself came to 0.41 W/(m K), as a mean over directions. That and the figures below may be far off, and count as no values. In our tests, crystals that were too anharmonic mostly came out at 0.4 to 0.9 times their measured conductivities, but CuI at 4 times. The force constants were fitted to the forces in 150 randomly displaced supercells, without the long-range forces of Born charges, for which the crystal's gap in r²SCAN+rVV10 is too narrow.", "By direction, the solution came to 0.42 W/(m K) in the plane of a and b, and 0.38 along c.", "The heat capacity is 1.19 MJ/(m³ K). In displacements as large as classical thermal motion's, the cubic forces are 37% of the harmonic ones. The strongest bonds set that figure, which says little of a loosely held atom. Over all the modes, most of which carry little heat, the phonons' widths are on average 17.2% of their frequencies, and would be 6.7% without four-phonon scattering. Four-phonon collisions make 58% of the scattering of those that carry the heat.", "Half of the heat is carried by phonons below 28 cm⁻¹, and nine tenths below 74, in a spectrum that reaches 156. Half is carried by free paths of over 4.0 nm, in modes that hold 1.8% of the heat capacity. Half is carried by phonons that are faster than 1.2 km/s, and half by those that live longer than 2.5 ps. These medians follow whichever modes still carry the heat, so more scattering can raise them.", "By frequency, in steps of 10 cm⁻¹ from zero, the shares of the heat are 21, 19, 15, 14, 7, 7, 6, 5 and 3%, with 4% above 90. By branch, counted from the lowest at each wavevector, the first 6 carry 19, 21, 13, 10, 31 and 4%, and the other 6 together 2%.", "These are the 8 modes with the largest shares of the heat on this mesh of 3,971 wavevectors, each with its number of equivalent wavevectors, its frequency, speed and lifetime, and their joint share: branch 1 at q = (1/19, 0, 0), ×6, 5 cm⁻¹, 1.1 km/s, 120 ps, 4.0%; branch 2 at q = (1/19, 0, 0), ×6, 6 cm⁻¹, 1.2 km/s, 88 ps, 3.6%; branch 3 at q = (1/19, 0, 0), ×6, 13 cm⁻¹, 2.8 km/s, 10 ps, 2.3%; branch 2 at q = (1/19, 0, 1/11), ×6, 9 cm⁻¹, 1.5 km/s, 44 ps, 2.3%; branch 1 at q = (0, 1/19, 1/11), ×6, 7 cm⁻¹, 1.2 km/s, 54 ps, 1.8%; branch 1 at q = (0, 0, 1/11), ×2, 5 cm⁻¹, 1.2 km/s, 140 ps, 1.8%; branch 2 at q = (0, 0, 1/11), ×2, 5 cm⁻¹, 1.2 km/s, 140 ps, 1.8%; branch 1 at q = (1/19, 0, 1/11), ×6, 7 cm⁻¹, 1.2 km/s, 54 ps, 1.8%. The modes nearest Γ also stand for the longer waves that the mesh misses, so their shares, and those of the lowest frequencies, depend on the mesh. The four-phonon rates are sampled at random, so the lifetime and share of a mode that is scattered mostly that way can be far off.", "It would be the same with one isotope of each element, and 1% lower by relaxation times, which treat every collision as resisting the flow. Tunnelling between modes gives 27% of it, or 0.11 W/(m K), which is left out of the shares of the heat above. Tunnelling isn't calculated again for any figure in grains, with one isotope or without four-phonon scattering. Our own correction for the longest sound waves, which phono3py's mesh samples poorly, gives 7% of the conductivity. In grains of 100 nm, whose walls scatter every phonon, it is 0.36 W/(m K), or 88% as much. No value is given without four-phonon scattering, since it came out over three times as high or unphysical, as can happen where a mode has almost no three-phonon decay on the mesh.", "At 600 K its phonons are strongly damped. Heat then also shifts their frequencies, which is left out, and can change the value by a third or more.", "A separate calculation of its harmonic spectrum, by frozen waves, found no imaginary mode at its own wavevectors.", "The remaining notes are on the crystal's structure and ground state.", "In r²SCAN+rVV10, a gap as narrow as this crystal's is often half the real one, or less."]}, "run_times": {"this_property": ["Drawing of randomly displaced supercells: 1 s on 4 vCPUs (Intel Xeon).", "r²SCAN+rVV10 single point, 154 runs: from 6 s (16 atoms, 3×3×3 k-mesh) to 61 s (32 atoms, 60 k-points) on 16 vCPUs (AMD EPYC), summing to 50 min.", "phono3py and FourPhonon, phonon Boltzmann transport with three-phonon scattering and randomly sampled four-phonon processes, after a fit of force constants to given forces (4 atoms, 3,971 three-phonon q-points): 3.8 min on 16 vCPUs (Intel Xeon).", "Together these used 14 vCPU-hours."]}}